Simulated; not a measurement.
{"title": "HCl splitting its H–Cl bond, from starts over TiCl and O, on bare rutile TiO₂(110) (after 1 HCl)", "sort": "a cation's further halogenation", "process": "chemical etching, by neutral molecules or atoms in a vacuum, with no ions, light or solvent", "equation": "*TiCl + HCl(g) → *TiCl–Cl + H (on 1 O)", "notation": "A star marks an atom that is bound to the rest of the solid, a dot a dangling bond, and (g) one molecule or atom in the gas. A cation is written with every halogen that touches it, shared ones included, and without its other anions, so that isn't its valence.", "surface": "bare rutile TiO₂(110). The surface had already been through *Ti + *O + HCl(g) → *Ti–Cl + *O–H. Each earlier step gave the lowest such product that a search found, whatever its barrier.", "molecules": ["HCl, hydrogen chloride"], "series": [{"series": "A molecule parts over two of the surface's atoms (the etchant: HCl; the proton's relay: none; the earlier steps: 1 × HCl on one cation; the atoms to which its halves are drawn: a cation and O)", "what_changes": "the surface and its site", "here": "bare rutile TiO₂(110); Ti and O"}, {"series": "A molecule parts over two of the surface's atoms (the etchant: HCl; the proton's relay: none; the surface: bare rutile TiO₂(110); the atoms to which its halves are drawn: Ti and O; the earlier steps' gas: HCl)", "what_changes": "the number of earlier steps on that atom", "here": "1"}, {"series": "A molecule parts over two of the surface's atoms (the etchant: HX; the proton's relay: none; the surface: bare rutile TiO₂(110); the earlier steps: 1 × HX on one Ti; the atoms to which its halves are drawn: Ti and O)", "what_changes": "the halogen X", "here": "Cl"}], "method": {"slab": "The slab was cut from the bulk crystal, with 3 trilayers, of which the lowest is held. Its back has split water, which stands in for the crystal below. For this record DFT relaxed all but the 54 held atoms of the slab's 128 (Ti₃₆H₁₃O₇₈Cl), in a periodic cell of 10.97 by 10.97 Å at 72° (1.15 nm²) that is 25 Å high.", "dft": "Plane-wave PAW DFT, with a cutoff of 540 eV (around which the plane waves fade out), a 2×2 mesh of k-points shifted from Γ by 0.5 and 0.5 of a step, Gaussian smearing of 0.01 eV and a dipole correction. Each gas is one molecule in a box, at the same cutoff. Structures were converged on r²SCAN+rVV10's own forces, to 0.03 eV/Å unless a doubt says otherwise, by our optimiser, in which a learned potential only chooses the next point. Each energy is then a single point with a search for lower electronic states, magnetic ones included. The values in HSE06-D3(BJ), rev-vdW-DF2, RPBE and ωB97M-V are such single points on r²SCAN+rVV10's structures, and not those methods' own minima or saddles. RPBE has no dispersion term, so can put a state that dispersion binds, as it does a large adsorbed molecule, far too high.", "search": "Paths were searched with the potential PET-MAD (PET-MAD-S 1.6, learned from r²SCAN without spin), with D3(BJ) added. From 6 choices of reacting atoms it relaxed 336 poses with the bonds half made, tried to climb from 48 of them to saddles, and drove the bonds from 78 other starts, and found 1 path. The choices were of these sorts: over two atoms that aren't bonded; over two bonded atoms. One of the lowest paths was then tried in DFT. A path, or another reaction altogether, may exist. Beside those counts, a second search from 40 new starts, with another learned potential, offered DFT no further path.", "zero_point_terms": "They are harmonic, from the vibrations of 12 atoms at and around the reacting bonds, with all the others held.", "warnings": "The optimiser's points go through the program's interface for dynamics, which can warn of a trajectory's energy whenever the search jumps to an unrelated structure. A real change of electronic state at a given structure shows against its single point, and is then listed as a doubt."}, "known_errors": ["This sort of step hasn't been checked against measurements. Where 17 saddles from the same search were set against experiments, mostly for small molecules on silicon and metals, r²SCAN+rVV10's energy from the gas was off by 0.38 eV on average (70% of their mean size), and too low in 16.", "In a random 44 steps with a whole barrier, a harder search from another seed moved that by a mean 0.04 eV (3%), and lowered no highest saddle by over 0.05 eV, but in two it found only a barrier 0.3 or 0.5 eV (5 or 48%) higher. Of eight with a partial or stray path, it lowered one by 1.05 eV (75% of those barriers' mean). Of 11 with no barrier, it gave a saddle in one. ", "Energies are electronic ones, extrapolated to no smearing, with no zero-point, thermal or entropy terms and no spin–orbit coupling. They hold for this slab and coverage, and the slab's size wasn't varied for this case.", "A surface that earlier steps prepared may not be in its lowest form. "], "doubts": ["Some of these results are doubtful; see the notes after them."], "reacting_bonds": {"mechanism_searched": "The molecule's Cl goes to Ti. Its H is drawn towards O, but may end elsewhere.", "where_the_product's_search_began": "over two atoms that aren't bonded", "bonds_to_form": ["Ti97–Cl129"], "bonds_to_break": ["Cl129–H130"], "pairs_that_the_search_drew_together": ["O121–H130"]}, "outcome": "No path for this step was found, so the barrier is unknown. The search ended thus: “It reacted in another way first.” The product is the lowest that a separate search with the potential found, relaxed by DFT.", "values": [{"quantity": "barrier", "definition": "No path was found.", "eV": null}, {"quantity": "adsorption energy", "definition": "The energy of the adsorbed complex less that of the reactants apart. It's negative where the gas binds, before it reacts. Only places near the reacting sites were searched.", "eV": {"r²SCAN+rVV10": -0.7, "HSE06-D3(BJ)": -0.7, "rev-vdW-DF2": -0.58, "RPBE": 0.07, "ωB97M-V": -0.55}, "agreement": "The slab's 4 methods with dispersion agree on the sign, and span 0.15 eV, or 21% of r²SCAN+rVV10's value. RPBE, without dispersion, has the opposite sign to r²SCAN+rVV10.", "zero_point_term_to_add_eV": {"r²SCAN+rVV10": 0.03}}, {"quantity": "reaction energy, with further reactions", "definition": "The energy of the surface after the step less that of the reactants apart. It's negative where the step releases energy. It isn't that of the equation as written, since other bonds have changed too (in the surface after the step, Ti97–Cl127 parted).", "eV": {"r²SCAN+rVV10": -1.3, "HSE06-D3(BJ)": -1.34, "rev-vdW-DF2": -1.1, "RPBE": -0.38, "ωB97M-V": -1.31}, "agreement": "The slab's 4 methods with dispersion agree on the sign, and span 0.24 eV, or 18% of r²SCAN+rVV10's value. RPBE, without dispersion, has the same sign as r²SCAN+rVV10.", "zero_point_term_to_add_eV": {"r²SCAN+rVV10": 0.14}}], "states": {"about": "All of these are r²SCAN+rVV10's, unless a key names another method. An atom's number is its place in the cell, and a bonded neighbour is any atom within about 1.3 times the sum of the covalent radii, which at a saddle can be a mere contact. Energies count from the surface before the step, with any arriving gas far away. Stiff vibrations are the harmonic ones above 1300 cm⁻¹, of the atoms around the reacting bonds alone. A slab's gap and edges are those of the whole thin slab at its k-points, surface states and underside included, so they aren't the material's own. Those points omit Γ, so they can overstate even the slab's gap, and serve only to compare states. Where a molecule has no bound empty level, its LUMO is a state of its box. The dipole is the whole cell's, and is positive where its positive end is on top.", "in_order": [{"state": "the surface before the step", "is": "a minimum", "bonded_neighbours_Å": {"Ti97": "O109 1.94, O114 1.94, O118 1.96, O117 1.96, O85 2.17, Cl127 2.27", "O121": "Ti108 1.81, Ti103 1.81"}, "bader_charges_e": {"Ti97": 2.32, "O121": -1.03}, "gap_eV": {"r²SCAN+rVV10": 2.42, "HSE06-D3(BJ)": 3.57}, "band_edges_from_the_vacuum_eV": {"r²SCAN+rVV10": {"highest_filled": -7.7, "lowest_empty": -5.29}, "HSE06-D3(BJ)": {"highest_filled": -8.45, "lowest_empty": -4.88}}, "dipole_e_Å": -0.59}, {"state": "the arriving gas", "is": "a molecule of HCl", "lengths_Å": {"Cl129–H130": 1.28}, "stiff_vibrations_per_cm": [2974], "bonded_neighbours_Å": {"Cl129": "H130 1.28", "H130": "Cl129 1.28"}, "bader_charges_e": {"Cl129": -0.29, "H130": 0.29}, "homo_lumo_gap_eV": {"r²SCAN+rVV10": 7.77, "HSE06-D3(BJ)": 8.29}}, {"state": "the adsorbed complex", "is": "a minimum off the path, the lowest that was found with the gas whole, which may lie at another site", "energy_eV": -0.7, "lengths_Å": {"Cl129–H130": 1.4, "Cl129–Ti98": 2.6, "H130–Cl127": 1.76}, "stiff_vibrations_per_cm": [1635], "bonded_neighbours_Å": {"Ti98": "O86 1.88, O109 1.93, O118 1.94, O110 1.95, O119 1.96, Cl129 2.60", "Cl127": "Ti97 2.46", "Cl129": "H130 1.40, Ti98 2.60", "H130": "Cl129 1.40"}, "bader_charges_e": {"Ti98": 2.34, "Cl127": -0.6, "Cl129": -0.45, "H130": 0.41, "sum over the atoms from the gas": -0.04}, "gap_eV": {"r²SCAN+rVV10": 2.4, "HSE06-D3(BJ)": 3.55}, "dipole_e_Å": -0.6, "other_bonds_since_the_reactants": "Ti98–Cl129 formed"}, {"state": "the surface after the step", "is": "a minimum", "energy_eV": -1.3, "lengths_Å": {"Ti97–Cl129": 2.32, "Cl129–H130": 2.56, "O121–H130": 0.97}, "stiff_vibrations_per_cm": [3676], "bonded_neighbours_Å": {"Ti97": "O114 1.92, O117 1.92, O109 1.98, O118 1.98, O85 2.05, Cl129 2.32", "O121": "H130 0.97, Ti103 2.00, Ti108 2.01", "Cl129": "Ti97 2.32", "H130": "O121 0.97"}, "bader_charges_e": {"Ti97": 2.33, "O121": -1.23, "Cl129": -0.62, "H130": 0.62, "sum over the atoms from the gas": 0.01}, "gap_eV": {"r²SCAN+rVV10": 2.33, "HSE06-D3(BJ)": 3.33}, "band_edges_from_the_vacuum_eV": {"r²SCAN+rVV10": {"highest_filled": -7.71, "lowest_empty": -5.38}, "HSE06-D3(BJ)": {"highest_filled": -8.3, "lowest_empty": -4.97}}, "dipole_e_Å": -0.63, "other_bonds_since_the_reactants": "Ti102–Cl127 formed, and O90–Ti102 and Ti97–Cl127 parted"}]}, "structures": {"about": "Positions in Å of the reacting groups and the atoms that hold them, with the vacuum along +z. The minima and saddles are r²SCAN+rVV10's. The slab is periodic in its plane, so two bonded atoms may be printed a cell apart.", "the surface before the step": "O85 3.33 10.45 12.86; Ti97 3.33 10.44 15.03; Ti103 2.59 13.93 15.00; Ti108 0.23 12.21 15.00; O109 3.81 12.32 14.92; O114 1.40 10.55 14.92; O117 2.86 8.55 14.86; O118 5.28 10.33 14.86; O121 1.42 13.05 16.07; Cl127 3.43 10.32 17.30", "the surface after the step": "O85 3.34 10.47 12.86; Ti97 3.32 10.45 14.91; Ti103 2.67 14.00 14.87; Ti108 0.15 12.14 14.88; O109 3.81 12.36 14.83; O114 1.40 10.58 14.88; O117 2.88 8.57 14.87; O118 5.30 10.33 14.82; O121 1.45 13.02 16.12; Cl127 0.82 8.61 17.28; Cl129 3.51 10.58 17.22; H130 1.85 12.48 16.82"}, "notes_on_the_results": {"doubts": ["Binding on this face swings with the number of layers. On the bare slab, split water is bound about 0.1 eV (8%) more strongly than the mean for six and seven layers, and NH₃ within 2% of it. The slab's highest filled level lies in its lower half, about 0.3 eV inside the upper half's gap.", "By the surface after the step, Ti97–Cl127 parted too. The search didn't ask for that, and the energies include it.", "One of the potential's lowest adsorbed complexes reacted as DFT relaxed it, by this step or another, so there may be a way with no barrier."]}, "run_times": ["search for the lowest product with the learned potential PET-MAD and D3(BJ), 2 runs (128 to 130 atoms): 515 to 986 s each on 16 vCPUs (AMD EPYC).", "r²SCAN+rVV10 relaxation, with the learned potential PET-MAD choosing the steps, 9 runs (126 to 130 atoms): 66 to 561 s each on 16 vCPUs (AMD EPYC, Intel Xeon).", "r²SCAN+rVV10 single point, with a search for lower electronic states, 9 runs (126 to 130 atoms): 152 to 636 s each on 16 vCPUs (AMD EPYC, AMD EPYC 9755, Intel Xeon, Intel Xeon Platinum 8259CL).", "r²SCAN+rVV10 relaxation of a molecule in the DFT code, with the learned potential PET-MAD choosing the steps (2 atoms): 11 s on 8 vCPUs (AMD EPYC).", "r²SCAN+rVV10 single point of a molecule in the DFT code, with a search for lower electronic states (2 atoms): 15 s on 8 vCPUs (AMD EPYC).", "relaxations with the learned potential PET-MAD and D3(BJ) (128 atoms): 234 s on 8 vCPUs (Intel Xeon).", "search for the step's paths with the learned potential PET-MAD and D3(BJ), 2 runs (130 atoms): 8,027 to 15,530 s each on 16 vCPUs (AMD EPYC).", "starts for a second search with the learned potential PET-MAD and D3(BJ), 2 runs (130 atoms): 404 to 550 s each on 8 vCPUs (AMD EPYC, Intel Xeon).", "searches for saddles and their ends with a learned potential, and not DFT, 2 runs (130 atoms): 88 to 93 s each on one shared H100.", "r²SCAN+rVV10 search for saddles and their ends in the DFT code, with the learned potential PET-MAD choosing the steps, 2 runs (130 atoms): 1,814 to 2,097 s each on 16 vCPUs (AMD EPYC, Intel Xeon).", "rev-vdW-DF2 single point of a molecule in the DFT code, with a search for lower electronic states (2 atoms): 12 s on 8 vCPUs (AMD EPYC).", "RPBE single point of a molecule in the DFT code, with a search for lower electronic states (2 atoms): 6 s on 8 vCPUs (AMD EPYC).", "HSE06-D3(BJ) single point of a molecule in the DFT code, with a search for lower electronic states (2 atoms): 14 s on 8 vCPUs (AMD EPYC).", "ωB97M-V single point of a molecule in the DFT code, with a search for lower electronic states (2 atoms): 33 s on 8 vCPUs (AMD EPYC).", "rev-vdW-DF2 single point, with a search for lower electronic states, 4 runs (128 to 130 atoms): 91 to 268 s each on 16 vCPUs (AMD EPYC, Intel Xeon).", "RPBE single point, with a search for lower electronic states, 4 runs (128 to 130 atoms): 101 to 263 s each on 16 vCPUs (Intel Xeon).", "HSE06-D3(BJ) single point, with a search for lower electronic states, 3 runs (128 to 130 atoms): 1,210 to 1,927 s each on 16 vCPUs (AMD EPYC, Intel Xeon).", "ωB97M-V single point, with a search for lower electronic states, 3 runs (128 to 130 atoms): 3,662 to 8,779 s each on 16 vCPUs (AMD EPYC, Intel Xeon).", "r²SCAN+rVV10 force constants by finite differences in the DFT code, 4 runs (128 to 130 atoms): 1,686 to 3,516 s each on 16 vCPUs (Intel Xeon).", "r²SCAN+rVV10 force constants by finite differences in the DFT code (2 atoms): 27 s on 8 vCPUs (AMD EPYC).", "HSE06-D3(BJ) single point, with a search for lower electronic states (130 atoms): 37 s on one H100.", "ωB97M-V single point, with a search for lower electronic states (130 atoms): 78 s on one H100."]}